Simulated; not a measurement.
{"formula": "NdScO3", "space_group": "Pnma", "property": "relaxed structure and ground state", "method": {"name": "r²SCAN", "program": "our DFT code", "in_general": "The crystal is relaxed with density functional theory in our DFT code, a plane-wave PAW code, using r²SCAN, a meta-GGA functional, with spin. DFT starts from a learned potential's guess (PET-MAD or PET-OMat) where that lies near the starting structure, and from the starting structure too where the guess goes far. A few collinear magnetic orders are tried wherever a moment survives, and the relaxation keeps the starting symmetry unless such an order lowers it. All this is at 0 K, for perfectly ordered crystals, without zero-point energy, spin–orbit coupling, a Hubbard U or long-range dispersion forces.", "caveats": ["Holding 4f in the core leaves false steps in formation energy. Beyond La's own error against measurement, our sesquioxides in plain r²SCAN are bound too weakly by 0.4 eV for each Pr, 0.25 for Nd and 0.1 for Sm, and too strongly by up to 0.1 for Tb to Er and 0.2 for Tm.", "The steps are smaller in alloys. The energy above competing phases mostly cancels these steps. A frozen 4f shell overstates the lanthanides' contraction. In our r²SCAN tests against measured cells, insulators' volumes were typically 2% too large with Pr or Nd and 1 to 2% too small with Dy to Tm, against 0.5% too large with Y, La or Lu.", "Our PAW files hold the 4f electrons of Nd in the core, as those of a trivalent ion, so its 4f moments and levels are left out unless a method treats that shell by name."]}, "notes": ["Nd is calculated as trivalent, with its 4f electrons held in the core, so their moment and levels are left out. Its PAW file is pslibrary's, regenerated by Quantum ESPRESSO 7.5's atomic code with an added f projector that was set by agreement with VASP.", "Holding 4f in the core leaves false steps in formation energy. Beyond La's own error against measurement, our sesquioxides in plain r²SCAN are bound too weakly by 0.4 eV for each Pr, 0.25 for Nd and 0.1 for Sm, and too strongly by up to 0.1 for Tb to Er and 0.2 for Tm. Gd's and Lu's, with 4f in the valence, are 0.15 and 0.2 too weak on that scale. The steps are smaller in alloys. The energy above competing phases mostly cancels these steps. A frozen 4f shell overstates the lanthanides' contraction. In our r²SCAN tests against measured cells, insulators' volumes were typically 2% too large with Pr or Nd and 1 to 2% too small with Dy to Tm, against 0.5% too large with Y, La or Lu."], "values": {"volume_Å3_per_atom": 12.98, "density_g_per_cm3": 6.07, "formation_energy_eV_per_atom": -3.789, "band_gap_eV": 4.92, "least_direct_gap_eV": 4.92, "magnetic_order_without_4f_moments": "none"}, "structure": {"cell": {"a": 5.8, "b": 8.02, "c": 5.579}, "sites": [["Nd", "4c", 0.0562, 0.25, 0.4844], ["Sc", "4a", 0, 0, 0], ["O", "4c", 0.4602, 0.25, 0.6081], ["O", "8d", 0.2002, 0.5572, 0.6991]], "relaxed_in": "r²SCAN", "starting_structure": "a measured one from the Crystallography Open Database", "before_relaxation": {"space_group": "Pnma", "cell": {"a": 5.777, "b": 8.007, "c": 5.581}, "sites": [["Nd", "4c", 0.0526, 0.25, 0.4872], ["Sc", "4a", 0, 0, 0], ["O", "4c", 0.4573, 0.25, 0.6056], ["O", "8d", 0.1961, 0.5573, 0.6983]]}}, "measured": ["Measured at an unlisted temperature: a = 5.777 Å, b = 8.007 Å and c = 5.581 Å (Liferovich and Mitchell, Journal of Solid State Chemistry 177, 2188, 2004; COD 1532827). The relaxed volume is 0.5% larger. In the measured cell, the relaxed fractional coordinates put every atom within 0.03 Å of its measured place."], "notes_on_the_results": {"notes": ["Relaxed NdScO₃: space group Pnma, 20 atoms in the primitive cell, 12.98 Å³ per atom, 6.07 g/cm³", "Neighbours: Nd has 8 O at 2.34 to 2.86 Å [1 more O at 3.35 Å]. Sc has 6 O (2 at 2.09 and 4 at 2.11 Å) [ScO₆ octahedron]. O1 has 2 Sc at 2.11 Å (144° apart) and 2 Nd at 2.34 and 2.44 Å. O2 has 2 Sc at 2.09 and 2.11 Å (146° apart) and 3 Nd (1 at 2.38, 1 at 2.63 and 1 at 2.86 Å). The shortest Nd–Sc distance is 3.26 Å and Nd–Nd 3.91 Å.", "Formation energy: −3.789 eV per atom, from double hcp Nd (space group P6_3/mmc), hcp Sc (space group P6_3/mmc, ferromagnetic in r²SCAN, unlike the real metal; the moments lower it by about 40 meV per atom) and O₂ molecules.", "Magnetism: no moments survive from a start with parallel spins. Nd's 4f moment is left out, since its 4f electrons are held in the core.", "Band gap (r²SCAN): 4.92 eV, direct, at Γ."]}, "run_times": {"this_calculation": ["The learned potential PET-OMat, first guess at the structure, which DFT may not use (20 atoms): 8 s on 4 vCPUs (AMD EPYC).", "Our DFT code, r²SCAN single point, 2 runs (20 atoms): 25 s (36 k-points, spin-polarised) and 39 s (150 k-points) on 4 vCPUs.", "Our DFT code, r²SCAN relaxation (20 atoms, 36 k-points, 7 steps): 43 s on 4 vCPUs (AMD EPYC).", "Our DFT code, r²SCAN single point with band energies (20 atoms, 36 k-points, bands at 72 k-points): 5 s on 16 vCPUs (AMD EPYC).", "Our DFT code, r²SCAN single point with band energies (20 atoms, 36 k-points, bands at 4 k-points): 17 s on 4 vCPUs (Intel Xeon).", "Together these used 10 vCPU-minutes."]}}